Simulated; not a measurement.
{"material": "amorphous SiO₂/largely crystalline HfO₂ with an oxide layer of 75% La and 25% Nb", "family": "dipole layers between amorphous silica and largely crystalline hafnia", "design": {"dopant": "Nb", "codopant": "La", "share": 75}, "added_cations_1e14_per_cm2": {"La": 5.44, "Nb": 1.81}, "method": "Learned potentials made this structure. NEP89 quenched the two films, and PET-MAD relaxed them, and then, with every mass set to 25 u, melted the middle of the stack at 5000 K, held it at 3200 K for 4.5 ps, cooled it to 1400 K in 9 ps and then to 100 K, and relaxed it. r²SCAN at 500 eV (PAW, Γ point, dipole correction) then relaxed it for up to 12 steps, towards 0.12 eV/Å. Atoms tagged 0 stayed where the potentials put them, and those tagged 2 moved as one body. The undoped stacks' and crystalline oxides' values were calculated beforehand in the DFT code, with the same PAW files. A threshold shift is the vacuum step of a blank, which is the same stack with a layer of HfO₂, less this stack's.", "check_against_measurements": "This method missed its check: for six elements, differences between mean shifts were 0.32 V off, where 0.25 was allowed and predicting no change gives 0.44. That supports a large change's direction, and not its size. The other quantities are unchecked. No measured shift was compared for Nb.", "limits": "There is no silicon channel, gate metal or fixed charge, and the layer was put at the interface by hand. The potentials have no explicit long-range electrostatics. PET-MAD's energies favour large dipoles more than r²SCAN's do, so it probably exaggerates differences between layers. The slab's free faces can set its gap. The melt's height is fixed by an assumed volume for each oxide, which the added thickness mostly repeats.", "note": "This is one small glass. Its step scatters from glass to glass by 0.6 to 1.2 V, depending on the layer, so only the mean of many is a prediction. A state's shares are as the DFT code divides it among the atoms, and another division would give other shares.", "zero_of_the_shifts": "The blank only adds HfO₂ to HfO₂, which should shift nothing, yet its vacuum step lies 0.26 ± 0.05 V from that of the stack with no layer, for an unknown cause. So the zero of these shifts is unsure by about that much, and those from the blank were mostly more negative than the measured ones.", "threshold_shift_of_all_cells_V": {"mean": -0.548, "standard_error": 0.065, "cells": 128, "mean_from_the_stack_with_no_layer": -0.283}, "r2SCAN": {"vacuum_step_hafnia_less_silica_eV": -2.791, "slab_gap_eV": 3.031, "highest_filled_state_shares": {"O": 0.95, "Si": 0.04, "Hf": 0.0, "La": 0.01, "Nb": 0.0}, "lowest_empty_state_shares": {"O": 0.39, "Si": 0.0, "Hf": 0.55, "La": 0.0, "Nb": 0.05}, "threshold_shift_V": 0.863, "largest_force_left_eV_per_angstrom": 0.063, "dopants": {"La": {"effective_coordination_number": 5.52, "oxygen_bond_angstrom": 2.412, "share_of_its_oxygens_on_Si": 0.52, "share_of_its_oxygens_on_Hf": 0.41}, "Nb": {"effective_coordination_number": 4.4, "oxygen_bond_angstrom": 1.905, "share_of_its_oxygens_on_Si": 0.11, "share_of_its_oxygens_on_Hf": 0.44}}, "Si_O_Si_bridges": 41, "oxygens_on_one_Si": 14, "O_O_bonds": 0}, "structure_from_the_learned_potentials": {"cell_angstrom": [10.5, 10.5, 30.0], "elements": "O O O O Si O O Si Si Si O O Si O O O O Si Si O O O O O Si Si O Si O O O O O Si Si Si O Si Si Si Si O O O O O O Si O O O O O O O O O O Si Si Si O O Si O O Si O O O Si O O O O O Hf O O Hf O O O O Hf O O O O O O O Hf O Hf O Hf O O Hf O O Hf Hf Hf Hf O Hf Hf O O Hf O O Hf O O O O O O Hf Hf O Hf O O O O O Hf Hf Hf O O Hf O Hf O O Hf O O O O La O La O O O Nb O O O La O La La O O O Nb La O O", "tags": "1011010000011000100100010110010101111111100011011001010111101110100100012111122221221221111122111222111211122112121221212111211212122222122112221111111111111111111111", "positions_angstrom": [[1.812, 6.298, 10.861], [8.428, 9.501, 7.635], [1.263, 2.697, 9.777], [8.78, 5.252, 13.037], [6.46, 1.243, 6.158], [4.616, 5.126, 10.458], [7.334, 5.438, 5.875], [0.918, 10.482, 6.672], [5.293, 10.36, 8.403], [8.407, 6.592, 6.334], [3.147, 2.494, 6.241], [7.962, 3.872, 10.863], [7.06, 8.049, 11.504], [2.041, 4.934, 6.212], [6.105, 4.55, 8.125], [6.341, 0.931, 7.751], [5.046, 10.388, 9.99], [0.314, 2.493, 8.485], [7.405, 8.448, 8.33], [1.534, 10.331, 10.477], [0.814, 1.424, 7.395], [8.409, 8.034, 5.503], [5.873, 8.886, 7.942], [6.577, 2.494, 12.56], [0.693, 5.272, 7.079], [4.572, 9.672, 11.377], [3.895, 0.052, 12.52], [3.574, 0.929, 6.287], [9.287, 2.164, 8.878], [5.552, 2.869, 9.989], [3.861, 0.274, 7.762], [3.542, 8.442, 10.96], [2.281, 0.068, 5.774], [0.561, 9.558, 9.485], [4.783, 4.779, 14.82], [9.128, 4.815, 11.514], [8.366, 8.179, 12.411], [0.586, 6.519, 9.816], [9.054, 1.134, 10.126], [9.568, 0.938, 15.456], [2.572, 7.415, 11.787], [7.872, 6.982, 7.826], [10.147, 10.115, 5.724], [5.003, 0.852, 5.488], [5.94, 9.084, 12.051], [0.236, 8.058, 9.938], [0.218, 3.897, 7.744], [6.83, 2.644, 10.994], [7.987, 7.804, 15.796], [9.927, 5.966, 6.308], [1.153, 6.205, 8.307], [6.337, 6.578, 11.706], [7.592, 0.254, 5.498], [1.521, 8.157, 12.77], [3.555, 4.084, 8.252], [9.999, 1.58, 11.411], [3.688, 6.507, 12.57], [7.515, 1.242, 10.511], [0.733, 2.654, 11.293], [6.264, 4.364, 6.493], [4.974, 5.74, 11.927], [9.575, 10.209, 9.699], [9.708, 5.785, 10.327], [4.898, 4.13, 9.166], [0.052, 4.018, 11.84], [6.743, 2.852, 6.044], [3.355, 4.049, 6.626], [5.183, 4.718, 13.23], [0.94, 9.397, 7.876], [4.732, 4.597, 5.938], [8.635, 9.6, 6.026], [7.406, 8.344, 9.945], [4.562, 9.567, 22.696], [8.262, 4.39, 20.711], [3.326, 0.88, 20.783], [8.254, 2.419, 18.728], [3.527, 2.657, 16.431], [7.331, 0.82, 24.456], [2.033, 9.565, 22.49], [0.791, 2.567, 24.078], [7.331, 7.823, 24.468], [8.523, 0.874, 20.82], [7.331, 4.316, 24.462], [4.888, 4.321, 24.504], [4.756, 0.843, 18.984], [4.888, 7.815, 24.507], [4.567, 2.569, 22.691], [8.453, 7.713, 20.84], [0.222, 2.799, 19.506], [8.114, 6.432, 18.54], [3.283, 7.723, 20.831], [5.719, 4.451, 20.853], [6.036, 2.568, 24.085], [9.81, 9.566, 22.699], [4.435, 4.318, 19.383], [2.86, 4.259, 20.807], [7.123, 2.62, 20.388], [4.889, 0.82, 24.507], [7.282, 6.076, 22.507], [6.035, 9.567, 24.088], [3.648, 9.519, 18.898], [5.969, 7.941, 20.086], [9.666, 0.984, 18.979], [0.786, 6.068, 24.081], [1.916, 2.378, 20.305], [2.295, 9.546, 20.4], [3.118, 2.666, 18.613], [3.448, 7.817, 22.976], [6.031, 6.068, 24.088], [5.618, 2.74, 18.935], [1.254, 4.473, 16.992], [8.695, 7.819, 22.989], [5.644, 5.757, 18.608], [7.281, 9.569, 22.503], [7.007, 6.095, 20.359], [4.565, 6.069, 22.688], [10.143, 4.321, 24.509], [8.901, 9.516, 18.966], [2.084, 7.821, 24.454], [5.796, 7.981, 17.223], [9.811, 6.071, 22.695], [1.84, 6.21, 20.441], [7.194, 9.624, 20.262], [6.379, 10.279, 18.421], [3.451, 4.319, 22.973], [10.242, 10.221, 14.603], [3.252, 4.754, 15.375], [2.038, 2.57, 22.49], [5.988, 0.784, 20.64], [2.084, 4.314, 24.447], [4.393, 7.581, 18.569], [3.453, 0.818, 22.973], [8.699, 4.32, 22.988], [10.144, 0.819, 24.507], [9.814, 2.571, 22.695], [0.79, 9.565, 24.08], [0.895, 8.125, 20.13], [8.701, 0.819, 22.985], [2.084, 0.815, 24.444], [7.905, 0.875, 15.44], [9.717, 7.653, 19.129], [2.035, 6.074, 22.494], [10.142, 7.816, 24.512], [7.286, 2.573, 22.501], [8.057, 4.92, 16.311], [6.257, 9.988, 16.11], [0.968, 0.466, 19.878], [1.699, 0.076, 12.79], [0.247, 7.15, 17.41], [0.976, 6.278, 14.87], [4.524, 0.99, 16.894], [7.082, 6.502, 16.689], [3.144, 7.44, 16.892], [5.26, 3.332, 15.468], [2.273, 2.059, 15.195], [9.799, 7.841, 13.983], [1.838, 2.425, 12.416], [9.567, 4.319, 18.142], [1.118, 3.855, 14.224], [10.047, 0.975, 17.032], [9.816, 2.45, 14.799], [3.074, 5.906, 18.877], [1.696, 6.269, 16.567], [7.583, 3.341, 14.308], [5.692, 5.946, 15.46], [0.079, 5.767, 19.736]]}, "structure_after_r2SCAN": {"cell_angstrom": [10.5, 10.5, 30.0], "elements": "O O O O Si O O Si Si Si O O Si O O O O Si Si O O O O O Si Si O Si O O O O O Si Si Si O Si Si Si Si O O O O O O Si O O O O O O O O O O Si Si Si O O Si O O Si O O O Si O O O O O Hf O O Hf O O O O Hf O O O O O O O Hf O Hf O Hf O O Hf O O Hf Hf Hf Hf O Hf Hf O O Hf O O Hf O O O O O O Hf Hf O Hf O O O O O Hf Hf Hf O O Hf O Hf O O Hf O O O O La O La O O O Nb O O O La O La La O O O Nb La O O", "tags": "1011010000011000100100010110010101111111100011011001010111101110100100012111122221221221111122111222111211122112121221212111211212122222122112221111111111111111111111", "positions_angstrom": [[1.871, 6.269, 10.848], [8.428, 9.501, 7.635], [1.313, 2.652, 9.721], [8.995, 5.306, 12.998], [6.46, 1.243, 6.158], [4.63, 5.221, 10.344], [7.334, 5.438, 5.875], [0.918, 10.482, 6.672], [5.293, 10.36, 8.403], [8.407, 6.592, 6.334], [3.147, 2.494, 6.241], [7.958, 3.757, 11.125], [7.154, 8.002, 11.474], [2.041, 4.934, 6.212], [6.105, 4.55, 8.125], [6.341, 0.931, 7.751], [5.11, 10.396, 10.003], [0.314, 2.493, 8.485], [7.405, 8.448, 8.33], [1.571, 10.304, 10.47], [0.814, 1.424, 7.395], [8.409, 8.034, 5.503], [5.873, 8.886, 7.942], [6.488, 2.155, 12.529], [0.693, 5.272, 7.079], [4.677, 9.619, 11.363], [4.056, -0.047, 12.566], [3.574, 0.929, 6.287], [9.287, 2.164, 8.878], [5.535, 2.892, 10.033], [3.861, 0.274, 7.762], [3.661, 8.404, 10.877], [2.281, 0.068, 5.774], [0.593, 9.532, 9.486], [4.995, 4.56, 14.533], [9.217, 4.76, 11.495], [8.449, 8.172, 12.37], [0.629, 6.499, 9.814], [9.061, 1.087, 10.083], [9.746, 0.744, 15.123], [2.71, 7.378, 11.72], [7.872, 6.982, 7.826], [10.147, 10.115, 5.724], [5.003, 0.852, 5.488], [6.022, 9.002, 12.068], [0.262, 8.03, 9.966], [0.218, 3.897, 7.744], [6.784, 2.51, 11.008], [8.234, 7.596, 15.432], [9.927, 5.966, 6.308], [1.153, 6.205, 8.307], [6.472, 6.511, 11.645], [7.592, 0.254, 5.498], [1.692, 8.145, 12.698], [3.555, 4.084, 8.252], [9.998, 1.528, 11.377], [3.838, 6.505, 12.527], [7.514, 1.184, 10.418], [0.771, 2.541, 11.215], [6.264, 4.364, 6.493], [5.073, 5.726, 11.809], [9.604, 10.173, 9.67], [9.75, 5.713, 10.287], [4.898, 4.13, 9.166], [0.114, 3.918, 11.77], [6.743, 2.852, 6.044], [3.355, 4.049, 6.626], [5.248, 4.529, 12.928], [0.94, 9.397, 7.876], [4.732, 4.597, 5.938], [8.635, 9.6, 6.026], [7.447, 8.356, 9.933], [4.855, 9.347, 22.173], [8.554, 4.17, 20.202], [3.641, 0.662, 20.281], [8.507, 2.178, 18.265], [3.828, 2.327, 15.999], [7.624, 0.6, 23.933], [2.326, 9.345, 21.967], [1.084, 2.347, 23.555], [7.623, 7.603, 23.944], [8.814, 0.653, 20.345], [7.623, 4.096, 23.939], [5.18, 4.101, 23.981], [5.12, 0.542, 18.453], [5.18, 7.595, 23.984], [4.859, 2.349, 22.168], [8.75, 7.501, 20.342], [0.493, 2.587, 19.112], [8.405, 6.237, 18.084], [3.585, 7.494, 20.313], [6.004, 4.233, 20.306], [6.328, 2.348, 23.562], [10.102, 9.346, 22.176], [4.731, 4.101, 18.826], [3.194, 4.049, 20.285], [7.373, 2.403, 19.88], [5.182, 0.6, 23.984], [7.575, 5.856, 21.984], [6.327, 9.347, 23.565], [3.944, 9.303, 18.403], [6.266, 7.714, 19.606], [9.968, 0.781, 18.562], [1.078, 5.848, 23.558], [2.231, 2.159, 19.779], [2.601, 9.338, 19.883], [3.366, 2.477, 18.076], [3.74, 7.597, 22.452], [6.323, 5.848, 23.565], [5.867, 2.491, 18.422], [1.315, 4.358, 16.546], [8.988, 7.599, 22.466], [5.932, 5.56, 18.078], [7.573, 9.349, 21.98], [7.295, 5.901, 19.86], [4.857, 5.849, 22.165], [10.436, 4.101, 23.986], [9.232, 9.313, 18.513], [2.377, 7.6, 23.931], [6.037, 7.795, 16.732], [10.104, 5.851, 22.172], [2.141, 5.994, 19.912], [7.508, 9.387, 19.734], [6.696, 9.992, 17.917], [3.743, 4.098, 22.45], [10.4, 10.005, 14.323], [3.509, 4.506, 15.206], [2.33, 2.35, 21.967], [6.3, 0.549, 20.138], [2.377, 4.094, 23.924], [4.66, 7.382, 18.054], [3.745, 0.598, 22.45], [8.991, 4.1, 22.464], [10.437, 0.599, 23.984], [10.106, 2.351, 22.172], [1.082, 9.345, 23.557], [1.222, 7.915, 19.586], [8.994, 0.599, 22.462], [2.377, 0.595, 23.921], [8.099, 0.688, 15.12], [10.031, 7.462, 18.605], [2.327, 5.854, 21.971], [10.434, 7.596, 23.988], [7.579, 2.353, 21.978], [8.258, 4.678, 15.935], [6.458, 9.697, 15.396], [1.304, 0.261, 19.356], [1.849, 0.034, 12.803], [0.5, 7.097, 16.858], [1.389, 6.094, 14.449], [4.826, 0.667, 16.388], [7.322, 6.282, 16.288], [3.402, 7.335, 16.436], [5.54, 3.128, 15.13], [2.468, 1.776, 14.864], [10.042, 7.617, 13.734], [1.95, 2.332, 12.248], [9.788, 4.094, 17.734], [1.3, 3.697, 14.038], [10.328, 0.805, 16.646], [10.008, 2.238, 14.466], [3.322, 5.679, 18.31], [1.982, 6.119, 16.164], [7.808, 3.147, 13.979], [5.92, 5.756, 15.073], [0.373, 5.595, 19.237]]}, "run_times": ["melt and quench of 2 cells with the learned potential PET-MAD, 64 runs (166 atoms): 2,450 to 6,468 s each on 4 vCPUs (AMD EPYC, Intel Xeon).", "r²SCAN relaxation, 128 runs (166 atoms): 124 to 1,191 s each on 16 vCPUs (AMD EPYC, Intel Xeon).", "HSE06 single point, 4 runs (166 atoms): 526 to 824 s each on 16 vCPUs (AMD EPYC, Intel Xeon)."]}